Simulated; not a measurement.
{"formula": "Cu2SiTe3", "space_group": "Cc", "property": "relaxed structure and formation energy", "method": {"name": "r²SCAN+rVV10", "program": "dft", "known_error": "On compounds with a large volume per atom in our tests, it missed measured formation enthalpies by 0.06 eV per atom and volumes by 1.7% on average. Its competing phases and elements may have used any of our builds. Put on one zero, their energies agreed within 0.13 meV per atom in nine of ten, but about one magnetic run in fifty ended in another state."}, "notes": ["A learned potential took the relaxation's first steps, and DFT finished it. No distortion of lower symmetry was looked for, except any that an order of spins or orbitals brings, so the crystal may be unstable against one.", "The values with spin–orbit coupling rest on a further run, with no atom moved. All the others leave it out.", "The hull is built from a list of measured and predicted phases of these elements, in the same method. Most of those were relaxed by a learned potential and then loosely by DFT, which in a few left the potential's cell as it was.", "In our tests the cohesive energies of 22 transition metals missed by 0.4 eV per atom on average, and a compound carries its elements' errors in proportion.", "A label such as Cu1 counts that element's sites, in the structure's order.", "The formation energy is relative to fcc Cu, diamond Si and trigonal Te.", "The relaxed crystal is itself among the listed phases, one from the Materials Project.", "Its two gaps alone don't show whether spin–orbit coupling has inverted the bands.", "r²SCAN+rVV10 puts Cu's and Ag's filled d levels too high, so such a compound's gap is typically 0.6 to 1.1 eV too narrow, and can close.", "With spin–orbit coupling a gap in r²SCAN+rVV10 is usually too narrow, unless the bands are inverted, so it needn't be nearer the real one than the gap without."], "caution": "Some of these results are doubtful; see the notes after them.", "structure": {"cell": {"a": 7.191, "b": 12.532, "c": 7.208, "beta": 108.97}, "sites": [["Cu", "4a", 0, 0.0851, 0], ["Cu", "4a", 0.0127, 0.2534, 0.5045], ["Si", "4a", 0.0219, 0.415, 0.0201], ["Te", "4a", 0.3799, 0.084, 0.1345], ["Te", "4a", 0.3858, 0.2481, 0.6329], ["Te", "4a", 0.391, 0.4151, 0.1265]], "relaxed_in": "r²SCAN+rVV10", "before_relaxation": {"source": "a calculated one from the Materials Project", "space_group": "Cc", "cell": {"a": 7.227, "b": 12.581, "c": 7.246, "beta": 109.02}, "sites": [["Cu", "4a", 0, 0.0861, 0], ["Cu", "4a", 0.0118, 0.2506, 0.502], ["Si", "4a", 0.0211, 0.4163, 0.0185], ["Te", "4a", 0.3802, 0.0853, 0.1331], ["Te", "4a", 0.3848, 0.2465, 0.6305], ["Te", "4a", 0.3894, 0.4165, 0.126]]}}, "values": {"formation_energy_eV_per_atom": -0.091, "energy_above_hull_meV_per_atom": 21, "cohesive_energy_eV_per_atom": 3.52, "band_gap_eV": 0.4, "gap_is_direct": false, "least_direct_gap_eV": 0.52, "density_g_per_cm3": 5.82, "volume_Å3_per_atom": 25.6, "magnetic_order": "none", "formation_energy_with_spin_orbit_eV_per_atom": -0.082, "band_gap_with_spin_orbit_eV": 0.25, "least_direct_gap_with_spin_orbit_eV": 0.37, "dimensions_of_bonding": 3, "is_polar": true, "nearest_neighbours_Å": {"Si–Te": 2.51, "Cu–Te": 2.53}, "neighbours": {"Cu1": "4 Te (2 at 2.54, 1 at 2.55 and 1 at 2.59 Å) [CuTe₄ tetrahedron, angles 106 to 112°]", "Cu2": "4 Te (1 at 2.53, 1 at 2.54 and 2 at 2.55 Å) [CuTe₄ tetrahedron]", "Si": "4 Te (2 at 2.51, 1 at 2.60 and 1 at 2.63 Å) [SiTe₄ tetrahedron, angles 106 to 113°]", "Te1": "2 Cu at 2.55 and 2.59 Å and 2 Si at 2.60 and 2.63 Å", "Te2": "1 Si at 2.51 Å and 3 Cu (1 at 2.53 and 2 at 2.54 Å)", "Te3": "1 Si at 2.51 Å and 3 Cu (1 at 2.54 and 2 at 2.55 Å)"}, "lowest_mixture_of_other_formulas": [{"formula": "Cu3SiTe4", "space_group": "I-42m", "share_of_atoms": 0.828, "formation_energy_eV_per_atom": -0.115, "structure_is_from": "Alexandria"}, {"formula": "Si2Te3", "space_group": "P1", "share_of_atoms": 0.144, "formation_energy_eV_per_atom": -0.097, "structure_is_from": "our own calculations"}, {"formula": "Cu4Si", "space_group": "P2_13", "share_of_atoms": 0.029, "formation_energy_eV_per_atom": -0.088, "structure_is_from": "our own calculations"}], "energy_above_that_mixture_meV_per_atom": 21}, "measured": ["Measured on Cu2SiTe3 (cubic or tetragonal): density 5.47 g/cm³ (300 K).", "Measured on Cu2SiTe3 (phase not stated): density 5.47 g/cm³."], "notes_on_the_results": {"notes": ["With a gap as narrow as this crystal's, r²SCAN+rVV10 can put the wrong valley lowest, as it does in Ge.", "Through its 4 Te, each Cu shares corners with 7 Cu (Cu–Te–Cu 106 to 113°) and 5 Si. Through its 4 Te, Si shares corners with 10 Cu and 2 Si (Si–Te–Si 106°).", "Only estimates put some other structures of this formula higher, so one may still be lower. They rest on stored DFT results in the DFT code's r²SCAN, shifted by a fit to the scale of the DFT code's r²SCAN+rVV10. Only the shift depends on structures that a learned potential relaxed. The nearest are in space groups Imm2 and Cmc2_1, and are estimated to lie about 5 and 10 meV per atom higher.", "No moments survive from a start with parallel spins.", "The band gap is indirect, from Γ to a point near k = (0.34, 1, −0.36). The least direct gap lies at Γ. Here k is in the reciprocal axes of the conventional cell."]}, "run_times": {"relaxation_and_ground_state": ["r²SCAN+rVV10 single point, 2 runs (12 atoms, 36 k-points): 13 s and 32 s (spin-polarised) on 4 vCPUs (Intel Xeon 6975P-C).", "r²SCAN+rVV10 single point, 2 runs (12 atoms): 9 s (135 k-points) and 11 s (192 k-points) on 16 vCPUs (AMD EPYC).", "r²SCAN+rVV10 relaxation (12 atoms, 4×4×4 k-mesh, 5 steps): 10 s on 16 vCPUs (AMD EPYC).", "r²SCAN+rVV10 single point with band energies (12 atoms, 80 k-points, bands at 146 k-points): 55 s on 4 vCPUs (AMD EPYC 9R45).", "r²SCAN+rVV10 single point with band energies, 2 runs (12 atoms, 80 k-points): 7 s (bands at 15 k-points) and 10 s (bands at 37 k-points) on 16 vCPUs (AMD EPYC).", "r²SCAN+rVV10+SOC single point with band energies, 2 runs (12 atoms, 36 k-points): 19 s (with a search for the band edges over many further k-points) and 26 s (bands at 10 k-points) on 16 vCPUs (AMD EPYC).", "Together these used 31 vCPU-minutes."]}}